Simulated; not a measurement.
{"formula": "Lu2Ir2O7", "space_group": "Fd-3m", "property": "electric field gradients and quadrupole couplings", "method": {"name": "r²SCAN", "program": "dft", "known_error": "These runs use the DFT code's usual PAW data, as the ground state did."}, "notes": ["The gradients are for atoms at rest. Vzz is the tensor's principal value of largest size. A coupling is the size of eQVzz/h, for the isotope's tabulated quadrupole moment Q (Stone, IAEA, INDC(NDS)-0833, 2021). A site's number counts its element's sites in the structure's order.", "Spin–orbit coupling is left out, which can move the gradients at and beside Lu and Ir. In our tests it moved some heavy elements' by next to nothing, and Bi's in Bi₂Se₃ by over half.", "The gradients are those of the magnetic state, whose order, uneven filling of the orbitals or slight distortion can give a site a gradient or an asymmetry that the structure's symmetry forbids. Where it makes a site's atoms differ, the largest is given. An NQR line leaves out the hyperfine field of that order, which would split it.", "The gradient at Ir depends on how its open d shell is filled, which spin–orbit coupling, left out here, can change. In our tests on four salts of Fe with nearly degenerate d orbitals, the splittings were mostly 1.6 to 3 times too large.", "The remaining notes are on the crystal's structure and ground state.", "Without a U, r²SCAN can turn an insulating oxide or halide with moments into a metal.", "The magnetic orders were compared without spin–orbit coupling, which is strong on Ir, and can change which is lowest.", "r²SCAN can give a metal moments that are too large, or that the real one lacks, and can choose the wrong order."], "caution": "Some of these results are doubtful; see the notes after them.", "structure": {"origin_choice": 2, "cell": {"a": 10.066}, "sites": [["Lu", "16c", 0, 0, 0], ["Ir", "16d", 0.5, 0.5, 0.5], ["O", "8a", 0.125, 0.125, 0.125], ["O", "48f", 0.4102, 0.125, 0.125]], "relaxed_in": "r²SCAN", "starting_structure": "a guess, made by putting other elements into another crystal's structure, and relaxing or resizing it with learned potentials"}, "values": {"sites": {"Lu": {"Vzz_1e21_V_per_m2": -26.2, "asymmetry": 0.0, "isotope": "175Lu", "quadrupole_coupling_size_MHz": 2210, "highest_NQR_line_MHz": 474}, "Ir": {"Vzz_1e21_V_per_m2": -9.46, "asymmetry": 0.0, "Vzz_axis": "along ⟨111⟩", "isotope": "191Ir", "quadrupole_coupling_size_MHz": 187, "highest_NQR_line_MHz": 93.4}, "O1": {"Vzz_1e21_V_per_m2": 0.0}, "O2": {"Vzz_1e21_V_per_m2": 7.05, "asymmetry": 0.75, "isotope": "17O", "quadrupole_coupling_size_MHz": 4.36, "highest_NQR_line_MHz": 1.2}}}, "ground_state": {"method": "r²SCAN", "program": "dft", "energy_above_hull_meV_per_atom": 2, "magnetic_order": "ferromagnetic", "kind_of_order_is_decided_in_this_method": false}, "notes_on_the_results": {"notes": ["Among the atoms of Ir, Vzz lies along 4 different directions.", "By Löwdin's projections in the DFT code, Ir's d orbitals hold 7.01 electrons, and dxy + dx²−y² − (dxz + dyz)/2 − dz² is −0.48, with z along the axis of Vzz. These counts move charge from anions to cations, so they compare only between sites with like neighbours, and to about 0.03 electron. A positive imbalance makes Vzz more positive, but uneven p orbitals, which aren't counted, often outweigh it.", "The gradient at Ir is less sure than the known error says.", "At Lu and O2, a coarser mesh of k-points may change the gradient by up to a quarter, or by 0.04 × 10²¹ V/m² where it is small.", "The remaining notes are on the crystal's structure and ground state.", "The magnetic order is undecided, since the lowest states are too close to rank with confidence.", "The Ir ions lie on a symmetry axis and, by a rough count from the net moment, may have their d level partly filled, and no run started from a Jahn–Teller distortion that alternates from ion to ion. So r²SCAN could have missed a gap that needs such a distortion, or an order of the orbitals or charges."]}, "run_times": {"this_property": ["r²SCAN single point with electric field gradients (22 atoms, 9×9×9 k-mesh, spin-polarised): 59 s on 4 vCPUs (Intel Xeon).", "r²SCAN single point with electric field gradients on a coarser k-mesh as a check (22 atoms, 7×7×7 k-mesh, spin-polarised): 69 s on 4 vCPUs (Intel Xeon).", "r²SCAN single point (22 atoms, 8×8×8 k-mesh, spin-polarised): 43 s on 16 vCPUs (AMD EPYC).", "Together these used 20 vCPU-minutes."]}}